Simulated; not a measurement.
{"formula": "LaBePuN3", "space_group": "P-1", "property": "magnetic ground state among collinear orders", "method": {"name": "r²SCAN", "program": "dft", "known_error": "On compounds of Ce, Yb and the actinides in our tests, it told rightly whether a magnet has a net moment or is an antiferromagnet in 29 of 41, and gave moments to 30 of 43 that have no magnetic order."}, "notes": ["The moments are spins alone, and a site's is that within a sphere whose radius is about 0.4 of its atom's shortest bond.", "A label such as Pu1 counts that element's sites, in the structure's order.", "The values with spin–orbit coupling rest on a further run, with no atom moved and the spins started along c. All the others leave it out. A small change in an actinide's spin doesn't show that the coupling matters little.", "A partly filled 5f shell has several states in r²SCAN, and a calculation can end in one that is up to 0.1 eV per atom above the lowest, with another gap and another ranking of the magnetic orders. An order of the 5f electrons can distort a crystal far more here than it really does: in our tests it strained a cubic one by 3.5%.", "The moments on plutonium are the spins alone, without the orbital moment, which opposes the spin and is usually as large or larger. The real moments on plutonium, and their order, may be quite different, or they may vanish.", "r²SCAN puts the filled 5f levels of plutonium too high and the empty ones too low, so the real gap may be much wider than r²SCAN's.", "The ground state's two gaps alone don't show whether spin–orbit coupling has inverted the bands.", "With spin–orbit coupling a gap in r²SCAN is usually too narrow, unless the bands are inverted, so it needn't be nearer the real one than the gap without."], "caution": "Some of these results are doubtful; see the notes after them.", "values": {"magnetic_order": "ferromagnetic", "kind_of_order_is_decided_in_this_method": true, "net_moment_μB_per_formula_unit": 4.0, "magnetisation_T": 0.53, "site_moments_μB": {"Pu1": 3.61, "Pu2": 3.62, "N5": -0.05, "N3": -0.05, "N2": -0.07, "N4": -0.14, "N1": -0.15}, "with_spin_orbit": {"sizes_of_spin_moments_μB": {"Pu": 3.4, "N": 0.07}, "net_spin_moment_μB_per_formula_unit": 3.84}, "without_it_on_the_same_k_points": {"sizes_of_spin_moments_μB": {"Pu": 3.62, "N": {"from": 0.02, "to": 0.15}}, "net_spin_moment_μB_per_formula_unit": 4.0}, "list_of_orders_from_another_structure_or_filling": [{"order": "parallel spins", "energy_meV_per_magnetic_atom": 0}, {"order": "spins opposed in none of the Pu–Pu pairs at 3.40 Å, all at 5.72 Å, half at 6.24 Å and all at 7.32 Å", "energy_meV_per_magnetic_atom": 1.1}, {"order": "spins opposed in none of the Pu–Pu pairs at 3.40 Å, none at 5.72 Å, all at 6.24 Å and all at 7.32 Å", "energy_meV_per_magnetic_atom": 2.6}, {"order": "spins opposed in none of the Pu–Pu pairs at 3.40 Å, all at 5.72 Å, half at 6.24 Å and none at 7.32 Å", "energy_meV_per_magnetic_atom": 2.7}, {"order": "spins opposed in all of the Pu–Pu pairs at 3.40 Å, half at 5.72 Å, half at 6.24 Å and none at 7.32 Å", "energy_meV_per_magnetic_atom": 11.6}]}, "structure": {"cell": {"a": 6.942, "b": 6.985, "c": 7.391, "alpha": 88.45, "beta": 77.57, "gamma": 87.32}, "sites": [["La", "2i", 0.2243, 0.349, 0.3146], ["La", "2i", 0.2262, 0.8474, 0.3141], ["Be", "2i", 0.3886, 0.0923, 0.5618], ["Be", "2i", 0.3891, 0.5908, 0.5624], ["Pu", "2i", 0.181, 0.3739, 0.8407], ["Pu", "2i", 0.1814, 0.8741, 0.8398], ["N", "2i", 0.149, 0.1147, 0.0708], ["N", "2i", 0.1496, 0.134, 0.6274], ["N", "2i", 0.15, 0.6297, 0.6272], ["N", "2i", 0.1507, 0.6153, 0.0684], ["N", "2i", 0.4981, 0.9063, 0.661], ["N", "2i", 0.4985, 0.5931, 0.3389]], "relaxed_in": "r²SCAN", "starting_structure": "a calculated one from the Alexandria database"}, "ground_state": {"method": "r²SCAN", "program": "dft", "energy_above_hull_meV_per_atom": 20}, "notes_on_the_results": {"notes": ["By their coarse meshes of k-points, the list's energies can be several meV off.", "The runs in the list of orders had another structure, spin state or filling of the orbitals than the ground state, so their energies don't measure the coupling of its spins.", "The crystal's relaxation began in space group P2_1/m with 12 atoms in the primitive cell, and didn't keep that symmetry.", "This is the lowest state found from 13 collinear starts. The list's distances and energies, per Pu, are from rougher runs with fewer k-points, on the structure to which parallel spins first relaxed. With the full k-points, and relaxed only where that promised a gain, the best other state of short period lies 44 meV per Pu higher. An order that turns over less often, as with two layers up and two down, or unevenly, as with one spin in four, lies closer to parallel spins, at +28 meV per Pu with the full k-points, but isn't counted as the best other state. The list leaves out further states, from +4.5 up. In the list, the states at 0, +1.1 and +2.6 are metals.", "Parallel spins gain 43 meV per Pu by a distortion that changes the crystal's symmetry, to which an opposed order led. Much of that gain may come from another filling of the f orbitals, and not from the atoms' moves.", "Another order, which lay 1.1 meV per Pu above parallel spins in the rougher runs, has no final run on this state's structure. So their lead may be smaller."]}}